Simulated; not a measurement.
{"formula": "CsNaTe", "space_group": "P4/nmm", "property": "lattice thermal conductivity", "of": {"temperature_K": 600}, "method": {"name": "the phonons' Boltzmann equation with three-phonon, four-phonon and isotope scattering, and wave-like tunnelling between branches, on forces from r²SCAN+rVV10", "program": "The DFT code, phono3py 4.13 and FourPhonon 1.3, with our own scripts for the force constants", "known_error": "In our tests near 300 K, some in PBEsol, crystals that were too anharmonic for this method or had imaginary modes came out at 0.3 to 4 times the measured value."}, "notes": ["The crystal is taken as perfectly ordered, and any mixing of its elements on one kind of site, as in a solid solution, would usually lower the conductivity, and greatly if their masses differ widely.", "Wavevectors q are in the reciprocal axes of the conventional cell.", "The values leave out spin–orbit coupling.", "The remaining notes are on the crystal's structure and ground state.", "The gap in r²SCAN+rVV10 is typically 20 to 30% too narrow, by our tests.", "With spin–orbit coupling a gap in r²SCAN+rVV10 is usually too narrow, so it needn't be nearer the real one than the gap without."], "caution": "Some of these results are doubtful; see the notes after them.", "structure": {"origin_choice": 2, "cell": {"a": 5.278, "c": 8.508}, "sites": [["Cs", "2c", 0.25, 0.25, 0.3449], ["Na", "2a", 0.75, 0.25, 0], ["Te", "2c", 0.25, 0.25, 0.7998]], "relaxed_in": "r²SCAN+rVV10", "starting_structure": "a calculated one from the Materials Project"}, "values": {"conductivity_W_per_m_K": null}, "ground_state": {"method": "r²SCAN+rVV10", "program": "dft", "energy_above_hull_meV_per_atom": 0, "magnetic_order": "none"}, "notes_on_the_results": {"notes": ["The conductivity isn't settled, since in displacements as large as thermal motion's at 600 K the cubic forces are 37.0% of the harmonic ones, and we trust force constants of the lattice at rest only up to 30%. Its phonons' widths are on average 6.1% of their frequencies. The fitted force constants give no imaginary phonon.", "The solution itself came to 0.61 W/(m K), as a mean over directions. That and the figures below may be far off, and count as no values. In our tests, crystals that were too anharmonic mostly came out at 0.4 to 0.9 times their measured conductivities, but CuI at 4 times. The force constants were fitted to the forces in 108 randomly displaced supercells, with Born charges found by perturbation theory with r²SCAN.", "By direction, the solution came to 0.70 W/(m K) in the plane of a and b, and 0.41 along c.", "The heat capacity is 1.04 MJ/(m³ K). In displacements as large as classical thermal motion's, the cubic forces are 37% of the harmonic ones. The strongest bonds set that figure, which says little of a loosely held atom. Over all the modes, most of which carry little heat, the phonons' widths are on average 6.1% of their frequencies, and would be 3.6% without four-phonon scattering. Four-phonon collisions make 24% of the scattering of those that carry the heat.", "Half of the heat is carried by phonons below 27 cm⁻¹, and nine tenths below 71, in a spectrum that reaches 188 and whose widest gap runs from 98 to 131. Half is carried by free paths of over 8.7 nm, in modes that hold 1.8% of the heat capacity. Half is carried by phonons that are faster than 1.4 km/s, and half by those that live longer than 5.5 ps. These medians follow whichever modes still carry the heat, so more scattering can raise them.", "By frequency, in steps of 20 cm⁻¹ from zero, the shares of the heat are 37, 35, 13, 7, 1, 0, 0 and 4%, with 2% above 160. By branch, counted from the lowest at each wavevector, the first 6 carry 31, 25, 22, 2, 3 and 3%, and the other 12 together 15%.", "These are the 8 modes with the largest shares of the heat on this mesh of 2,025 wavevectors, each with its number of equivalent wavevectors, its frequency, speed and lifetime, and their joint share: branch 3 at q = (1/15, 0, 0), ×4, 12 cm⁻¹, 2.8 km/s, 38 ps, 3.4%; branch 1 at q = (1/15, 0, 1/9), ×8, 8 cm⁻¹, 1.3 km/s, 75 ps, 2.7%; branch 3 at q = (1/15, 0, 1/9), ×8, 15 cm⁻¹, 2.5 km/s, 19 ps, 2.5%; branch 1 at q = (1/15, 0, 0), ×4, 5 cm⁻¹, 1.2 km/s, 130 ps, 2.4%; branch 2 at q = (1/15, 1/15, 0), ×4, 10 cm⁻¹, 1.7 km/s, 81 ps, 2.3%; branch 2 at q = (1/15, 1/15, 1/9), ×8, 11 cm⁻¹, 1.6 km/s, 47 ps, 2.3%; branch 3 at q = (0, 0, 1/9), ×2, 11 cm⁻¹, 2.5 km/s, 38 ps, 1.4%; branch 2 at q = (1/15, 0, 1/9), ×8, 9 cm⁻¹, 1.7 km/s, 20 ps, 1.1%. The modes nearest Γ also stand for the longer waves that the mesh misses, so their shares, and those of the lowest frequencies, depend on the mesh. The four-phonon rates are sampled at random, so the lifetime and share of a mode that is scattered mostly that way can be far off.", "It would be 40% higher without four-phonon scattering, the same with one isotope of each element, and 1% lower by relaxation times, which treat every collision as resisting the flow. Tunnelling between modes gives 12% of it, or 0.07 W/(m K), which is left out of the shares of the heat above. Our own correction for the longest sound waves, which phono3py's mesh samples poorly, gives 8% of the conductivity. In grains of 100 nm, whose walls scatter every phonon, it is 0.51 W/(m K), or 84% as much. Of the heat in those grains, tunnelling aside, half is carried below 32 cm⁻¹ and nine tenths below 77, and the lowest three branches carry 73%. With the bulk crystal's tunnelling, the conductivity within such a grain is 0.59 W/(m K) along a, 0.59 along b and 0.34 along c. Tunnelling isn't calculated again for the mean values without four-phonon scattering, with one isotope of each element and in grains, but is held at 0.07 W/(m K).", "By the fitted force constants, the lowest optical mode at Γ is 44 cm⁻¹, moving the atoms mostly perpendicular to c, with 83% of its kinetic energy on Cs and 17% on Te; and the lowest mode of the waves that double the cell, at Z, is 15 cm⁻¹, moving the atoms mostly perpendicular to c, with 52% of its kinetic energy on Te and 39% on Cs. Under 40 cm⁻¹ the fit can be off by tens of cm⁻¹, and can hide a weak instability.", "At 600 K its phonons are strongly damped. Heat then also shifts their frequencies, which is left out, and can change the value by a third or more.", "A separate calculation of its harmonic spectrum, by frozen waves, found no imaginary mode at its own wavevectors.", "The remaining notes are on the crystal's structure and ground state.", "Learned potentials relaxed some other structures of this formula and put them higher, and DFT didn't calculate them, so one may still be lower."]}, "run_times": {"this_property": ["Drawing of randomly displaced supercells: 1 s on 4 vCPUs (AMD EPYC).", "r²SCAN+rVV10 single point, 90 runs: from 8 s (24 atoms, 2×2×2 k-mesh) to 18 s (30 atoms, 12 k-points) on 16 vCPUs, summing to 17 min.", "r²SCAN+rVV10 single point, 22 runs (18 atoms): from 15 s to 24 s (both of those: 12 k-points) on 4 vCPUs (AMD EPYC), summing to 6.8 min.", "r²SCAN DFPT permittivity and Born charges with their ground state (6 atoms, 64 k-points, further k-points of its own for the field's response): 21 s on 4 vCPUs (AMD EPYC).", "phono3py and FourPhonon, phonon Boltzmann transport with three-phonon scattering and randomly sampled four-phonon processes, after a fit of force constants to given forces (6 atoms, 2,025 three-phonon q-points): 3.6 min on 16 vCPUs (AMD EPYC).", "Together these used 5.9 vCPU-hours."]}}